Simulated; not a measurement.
{"property": "XPS core-level shifts at a defect", "host": "SiGe, ordered as zinc blende (the real alloy is random)", "formula": "SiGe", "space_group": "F-43m", "defect": "B on a site of Ge next to P on a site of Si", "symbol": "B_Ge–P_Si(0)", "charge": 0, "series": ["Core-level shifts of P in SiGe, ordered as zinc blende (the real alloy is random)", "Core-level shifts of B in SiGe, ordered as zinc blende (the real alloy is random)", "Core-level shifts of the host's atoms around a guest on a site of Ge next to P on a site of Si in SiGe, ordered as zinc blende (the real alloy is random)"], "method": "Every value is calculated by DFT, and not measured, in the plane-wave PAW program VASP 6.6.1. The cell has 216 sites, on a lattice from r²SCAN in our DFT code, with one mean-value k-point, a cutoff of 410 eV, a finer grid for the density than usual and the PAW files B_GW, Ge_GW, P_GW and Si_GW. The Ge that gets a hole has Ge_d_GW instead, whose d shell is in the valence, both with the hole and without, but not in the relaxation or the table of atoms. The start is the lowest state of this charge in an earlier search of many sites, shapes and spins, in r²SCAN and HSE06. Its relaxation is in the meta-GGA r²SCAN, as a closed shell. That state's bonds, charges and core levels are used to choose at most three atoms, within 5.5 Å of the defect. On that structure, r²SCAN, the screened hybrid HSE06 and the GGA PBEsol give each one's binding energy as the difference of two total energies (ΔSCF), without and with a whole core hole. Its electron leaves the cell, the valence electrons relax, and the atoms and the other core electrons are held. The hole has no spin, and there is no spin–orbit coupling. Such an energy holds a constant of the PAW file, so only its shift is given, from a reference in the same supercell. Our own code aligns each cell with the perfect one by its far atoms' core levels, and takes out the potential of a charged defect's images, as Kumagai and Oba's point charges (Phys. Rev. B 89, 195205) in the crystal's calculated static permittivity. Bader charges are from critic2, with the smooth valence density summed in the whole density's basins, so they can differ from all-electron ones. The warm-ups start from neutral atoms' density, which in a charged cell draws a harmless warning from VASP's mixer (BRMIX).", "definitions": "A positive shift is to a higher binding energy. It's that between two peaks of one sample, with one Fermi level, in the limit of few defects. A defect that moves the Fermi level also moves all the peaks together, which isn't counted. A charged defect's own potential is counted, with no screening by free carriers or by a nearby defect of the other sign. The initial-state part is from the Kohn–Sham core level in the ground state, and the screening part is the rest, which is negative where the electrons screen the hole better than at the reference. The final state is the one that an SCF with a closed shell reached, and there are no satellites, widths or intensities. Few atoms lie beside a dilute defect, so a shift doesn't show that its peak could be seen. A small v is a vacancy.", "lab_check": "This method missed its lab check, whose mark was a mean miss of 25%. On 36 shifts of a host's atom with one or two known bonds changed, r²SCAN's mean miss was 0.63 eV, or 56% of the measured shifts' mean size (59% in HSE06 and 52% in PBEsol). Of the 34 that were measured at 0.3 eV or more, it gave 33 the right sign and 1 almost no shift, but it gave the smaller shift of Si–H in silicon the wrong sign. All are lines of O, C, Si, Ge or As, so no metal's line was checked, and none was measured at a lone defect in a bulk crystal. They are of the same bond at a surface, at an interface or in a film, where its strain, screening and charge differ. Our shift was too large in 13 of the 14 where our defect was charged (mostly O–H), and too small in 15 of the 22 where it was neutral. On 6 shifts between two forms of a guest, mostly in heavily doped or implanted samples, r²SCAN's mean miss was 2.55 eV (89%), with every sign right. Most of that miss is from two shifts in SiO₂ between forms of opposite charge, which it made about 2.5 times too large.", "known_error": "In our tests in r²SCAN, a cell about twice as large moved 35 shifts at 16 charged defects by a mean 0.02 eV (1.5% of their mean size) and at most 0.08, and 12 shifts at 6 neutral ones by a mean 0.04 eV (6%) and at most 0.15, at a deep defect in silicon. A cutoff of 600 eV with harder PAW files for the light elements moved 20 shifts by a mean 0.01 eV (0.7%). Like atoms' core levels in the perfect cells differ by up to 0.04 eV, and mostly by under 0.01, so a shift of under 0.1 eV means little. Searching 61 defects again, with three times the random moves, found a lower state at 7 of their 183 stable charges (4%).", "notes": ["With one k-point, atoms that should be alike beside a deep defect in silicon can differ in their places and shifts, and the most shifted of them is the one given. This host's narrow gap probably gives it the same error.", "In our tests on a few gas molecules, the frozen core of this PAW file for P made P 2p shifts about 8% larger than all-electron ΔSCF's in PySCF.", "In our test on one pair of gas molecules, the frozen core of this PAW file for B made the B 1s shift 7% larger than all-electron ΔSCF's in PySCF."], "lines": [{"line": "P 2p", "atom": "P1", "which": "the defect's own P", "neighbours_in_r²SCAN": "1 B at 2.07 Å and 3 Ge at 2.43 to 2.44 Å", "against": "the line of P_Ge(+1) in the same crystal", "shift_eV": {"r²SCAN": -0.46, "HSE06": -0.46, "PBEsol": -0.4}, "agreement_between_methods": "The three methods agree on the sign. They span 0.06 eV, or 14% of their mean size.", "parts_in_r²SCAN_eV": {"initial_state": -0.31, "screening": -0.15}, "alignment_and_images_included_in_r²SCAN_eV": -0.22, "reference_sites_in_r²SCAN": [{"neighbours": "4 Si at 2.36 Å"}]}, {"line": "B 1s", "atom": "B2", "which": "the defect's own B", "neighbours_in_r²SCAN": "1 P at 2.07 Å and 3 Si at 2.11 Å", "against": "the line of B_Ge(-1) in the same crystal", "shift_eV": {"r²SCAN": 0.91, "HSE06": 0.93, "PBEsol": 0.84}, "agreement_between_methods": "The three methods agree on the sign. They span 0.09 eV, or 10% of their mean size.", "parts_in_r²SCAN_eV": {"initial_state": 0.91, "screening": 0.0}, "alignment_and_images_included_in_r²SCAN_eV": 0.19, "reference_sites_in_r²SCAN": [{"neighbours": "4 Si at 2.08 to 2.09 Å"}]}, {"line": "Ge 2p", "atom": "Ge6", "which": "the Ge whose bonds the defect changes most, or one of several such, which is on or near a site of its own, 2.4 Å from the nearest part of the defect", "neighbours_in_r²SCAN": "3 Si at 2.41 to 2.43 Å and 1 P at 2.43 Å", "against": "the line of Ge in the perfect crystal", "shift_eV": {"r²SCAN": 0.4, "HSE06": 0.43, "PBEsol": 0.36}, "agreement_between_methods": "The three methods agree on the sign. They span 0.07 eV, or 18% of their mean size.", "parts_in_r²SCAN_eV": {"initial_state": 0.39, "screening": 0.01}, "alignment_and_images_included_in_r²SCAN_eV": -0.03, "reference_sites_in_r²SCAN": [{"neighbours": "4 Si at 2.40 Å", "Bader_charge_e": -0.35}]}], "structure_in_r²SCAN": {"shape": "One P lies on a 4-fold site of Si, with 1 B at 2.07 Å and 3 Ge at 2.43 to 2.44 Å. One B lies on a 4-fold site of Ge, with 1 P at 2.07 Å and 3 Si at 2.11 Å. Those two atoms are 2.07 Å apart.", "largest_force_eV_per_Å": 0.02, "triplet_above_the_closed_shell_at_this_structure_and_k_point_eV": 1.06, "references": {"B_Ge(-1)": "One B lies on a 4-fold site of Ge, with 4 Si at 2.08 to 2.09 Å.", "P_Ge(+1)": "One P lies on a 4-fold site of Ge, with 4 Si at 2.36 Å."}, "primitive_cell_Å": ["2.7734 -2.7734 0.0000", "-2.7734 0.0000 -2.7734", "2.7734 2.7734 0.0000"], "supercell_matrix": [[3, 6, 3], [3, 0, 3], [3, 0, -3]], "nearest_image_Å": 16.6}, "run_times": ["r²SCAN relaxation in VASP, with core levels and a triplet's single point, 3 runs (216 atoms): 1,080 to 1,611 s each on 16 vCPUs (AMD EPYC).", "r²SCAN relaxation of the perfect cell in VASP, with core levels (216 atoms): 697 s on 16 vCPUs (AMD EPYC).", "r²SCAN single point in VASP, and its Bader charges in critic2, 4 runs (216 atoms): 804 to 864 s each on 16 vCPUs (AMD EPYC).", "r²SCAN single points without a core hole and with each, in VASP, from a semilocal warm-up, 5 runs (216 atoms): 925 to 3,348 s each on 16 vCPUs (AMD EPYC, Intel Xeon).", "HSE06 single point without a core hole, in VASP, from a semilocal warm-up, 6 runs (216 atoms): 1,511 to 2,437 s each on 16 vCPUs (AMD EPYC, Intel Xeon).", "HSE06 single point with a core hole, in VASP, from a semilocal warm-up, 6 runs (216 atoms): 1,258 to 2,010 s each on 16 vCPUs (AMD EPYC, Intel Xeon).", "PBEsol single points without a core hole and with each, in VASP, from a semilocal warm-up, 5 runs (216 atoms): 280 to 987 s each on 16 vCPUs (AMD EPYC, Intel Xeon).", "PBEsol single point without a core hole, in VASP, from a semilocal warm-up (216 atoms): 227 s on 16 vCPUs (Intel Xeon)."]}